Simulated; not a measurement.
{"what": "The least recoil energy that knocks Sr off a surface, as in sputtering and in the ion step of plasma atomic layer etching", "surface": "bare tetragonal SrTiO₃(001), SrO-ended", "kick": "It's given to the Sr atom, along the outward normal.", "series": "Other records change the material, its ending, the modifier, its coverage, the kicked atoms or the angle.", "method": "Born–Oppenheimer molecular dynamics in plane-wave PAW DFT, with r²SCAN in VASP, a cutoff of 400 eV and no dipole correction. It has Γ alone, Gaussian smearing of 0.08 eV, whose free energy it follows, and the PAW files O, Sr_sv and Ti_pv.", "search": "The kicked atoms are given one common velocity, and the rest start still, at 0 K. Velocity Verlet moves them on VASP's forces, with no thermostat and a time step that keeps each move under about 0.1 Å. As bonds stretch, the electrons are solved again from spin-polarised starts, and a lower state is taken. A trial near the threshold then goes back to about where that state became the lower. The energy that it still gains is added to the outward motion of the kicked atoms and their ligands. A trial ends once the leading atom has turned back, or has come clear, with whatever it carries, by 2.5 Å more than the covalent radii's sum and at least 4 Å, or by 0.8 Å less once it's over the whole slab and pulled by under 0.2 eV/Å. One that does neither in 1.6 ps or 700 steps, or that nears the slab's next image, counts as not leaving. One that is clear counts as leaving if it has energy to spare. That is its kinetic energy along the normal, less the binding that remains and the numerical drift of the total energy, of which a hot molecule, or one with atoms that weren't kicked, is charged only its rise's share. The binding comes from the slab and the fragment calculated apart, each neutral and as it stands. Kicks are tried until one that takes it off and one that doesn't lie within 6%. That assumes that a stronger kick never does less, which can fail where the atom runs into others or can take them with it. Where that seemed likely, a weaker kick was tried too.", "limits": "This is one site and one direction, and counts only the first flight. What leaves is taken to be neutral, and the electrons stay in their lowest state that was found. Their total spin is free to change, which a real flight may be too quick for, and would then cost more. There are no vibrations, which would spread the threshold, and no spin–orbit coupling, which would lower it for a heavy open-shell atom. It isn't the ion energy at which sputtering begins, since an ion passes on only part of its energy, and that has to be turned outwards.", "check_against_measurements": "Three thresholds in r²SCAN were checked against electron-beam damage. A threshold's largest part is the energy to free an atom, which was checked by 24 elements' cohesive energies, without zero-point or spin–orbit terms. In r²SCAN those are a mean of 0.36 eV (6%) off, and the differences between elements 0.51 eV (25%), of which 94% have the right sign. The three thresholds meet the marks that were set beforehand, and those differences miss theirs, of 20%. Neither check has a surface of this sort, so it's unchecked.", "slab": "Sr₂₄Ti₁₆O₅₆, over 121 Å². The slab was cut from the bulk crystal, with 5 planes, of which the lowest 2 are held. Its back is bare and relaxed. This slab is the plain cut of the crystal's low-temperature form, and leaves out any reconstruction of the real face. Its lattice is r²SCAN+rVV10's, from our DFT code. Its free atoms were relaxed in r²SCAN in VASP, to a largest force of 0.03 eV/Å.", "threshold_in_r²SCAN": {"eV": 11.4, "between_eV": [11.16, 11.77], "found": "where the spare energy vanishes, by interpolation", "the_Sr_leaves_just_above_it_as": "Sr", "ratio_to_the_frozen_removal_energy": 1.04}, "the_kicked_atoms": {"about": "In r²SCAN, before the kick. Bonds are judged by distance, up to 1.25 times the covalent radii's sum, but none is counted between a compound's cations, and only one for an H on a non-metal. Bader's charges scatter by about 0.1 e between like atoms.", "kicked_mass_Da": 87.6, "depth_of_the_Sr_under_the_highest_atom_Å": 0.19, "bonds_to_the_rest_Å": {"Sr–O": [2.55, 2.56, 2.71, 2.71, 2.75, 2.76, 2.76, 2.76]}, "Bader_charges_e": {"the_kicked_Sr": 1.62, "mean_of_the_atoms_that_hold_it": {"O": -1.34}}, "the_slab's_gap_on_these_k_points_eV": 2.38}, "frozen_removal_energy": {"about": "The energy to take the kicked atoms far away with every atom frozen, theirs and the slab's, as single points on the r²SCAN structure. The slab and the free atoms are each neutral, and each the lowest that a few starting spins led to. The other methods start from r²SCAN's electronic states, and only rVV10 has long-range dispersion. Nothing relaxes, so it's more than a desorption energy.", "eV": {"r²SCAN": 11.04, "r²SCAN+rVV10": 11.33, "PBEsol": 10.41, "RPBE": 9.1, "HSE06": 11.2}, "the_methods": "agree that it costs energy", "spread_eV": 2.24, "spread_%_of_r²SCAN's": 20.3, "moments_in_r²SCAN_μB": {"free Sr": 0, "the slab that is left": 2.0}}, "trials_in_r²SCAN": [{"kick_eV": 11.16, "outcome": "Sr comes clear, but would fall back", "after_fs": 315, "steps_calculated": 129, "highest_rise_Å": 5.0, "kinetic_energy_along_the_normal_eV": 0.04, "binding_that_remains_eV": 0.18, "spare_eV": -0.25, "gained_by_changes_of_spin_state_eV": 0.02, "drift_of_the_total_energy_%_of_the_kick": 1.0}, {"kick_eV": 11.77, "outcome": "Sr leaves", "after_fs": 207, "steps_calculated": 92, "highest_rise_Å": 4.95, "kinetic_energy_along_the_normal_eV": 0.56, "binding_that_remains_eV": 0.17, "spare_eV": 0.29, "gained_by_changes_of_spin_state_eV": 0.02, "drift_of_the_total_energy_%_of_the_kick": 0.8}, {"kick_eV": 12.42, "outcome": "Sr leaves", "after_fs": 190, "steps_calculated": 82, "highest_rise_Å": 5.18, "kinetic_energy_along_the_normal_eV": 1.08, "binding_that_remains_eV": 0.17, "spare_eV": 0.84, "gained_by_changes_of_spin_state_eV": 0.14, "drift_of_the_total_energy_%_of_the_kick": 0.6}, {"kick_eV": 15.75, "outcome": "Sr leaves", "after_fs": 127, "steps_calculated": 59, "highest_rise_Å": 5.18, "kinetic_energy_along_the_normal_eV": 4.25, "binding_that_remains_eV": 0.19, "spare_eV": 4.03, "gained_by_changes_of_spin_state_eV": 0.3, "drift_of_the_total_energy_%_of_the_kick": 0.2}], "the_slowest_flight_that_left": {"about": "In r²SCAN, after the kick of 11.77 eV. The rise, the kinetic energy and the pull are along the normal, for the centre of mass of the kicked atoms with any ligands that hung on them, less any that have broken away. Their moment is that within the PAW spheres, which hold only part of it.", "columns": ["fs", "rise_Å", "kinetic_energy_eV", "the_cell's_potential_energy_eV", "pull_back_eV_per_Å", "moment_μB"], "rows": [[10.14, 0.51, 11.1, 0.65, 2.2, 0.0], [21.35, 1.05, 9.69, 1.86, 2.93, 0.0], [33.5, 1.58, 7.98, 3.34, 3.48, 0.0], [44.71, 2.03, 6.31, 5.03, 4.02, 0.0], [60.47, 2.56, 4.08, 7.39, 4.26, 0.0], [78.47, 3.03, 2.42, 8.62, 2.46, 0.0], [102.47, 3.53, 1.57, 9.27, 1.39, 0.08], [132.47, 4.02, 0.94, 9.87, 0.98, 0.07], [171.47, 4.53, 0.69, 10.5, 0.41, 0.03]], "hardest_pull_eV_per_Å": 4.29, "at_a_rise_of_Å": 2.47, "as_Sr_comes_clear": {"angle_from_the_normal_deg": 1, "kinetic_energy_of_its_sideways_motion_eV": 0.0, "kinetic_energy_of_the_slab_eV": 0.84, "largest_move_of_an_atom_of_the_slab_Å": 0.29}}, "least_energy_of_a_particle_that_could_give_the_kick": {"about": "By the kinematics of one elastic head-on collision, from the r²SCAN threshold. They hold only for one direct hit from behind the atom, as by an electron that has crossed a thin foil, and aren't thresholds for a plasma's ions.", "an_ion_eV": {"He": 68.5, "Ne": 18.8, "Ar": 13.3, "Kr": 11.4, "Xe": 11.9}, "an_electron_keV": 342.0}, "tests_of_the_method": {"The frozen removal energy in r²SCAN on a shifted 2×2 mesh": {"eV": 11.09, "difference_eV": 0.05, "difference_%": 0.4}}, "structure": {"about": "In Å, with atoms counted from 0.", "cell": [[11.005, 0.0, 0.0], [0.0, 11.005, 0.0], [0.0, 0.0, 21.8]], "symbols": ["Sr", "Sr", "Sr", "Sr", "Sr", "Sr", "Sr", "Sr", "O", "O", "O", "O", "O", "O", "O", "O", "Ti", "Ti", "Ti", "Ti", "Ti", "Ti", "Ti", "Ti", "O", "O", "O", "O", "O", "O", "O", "O", "O", "O", "O", "O", "O", "O", "O", "O", "Sr", "Sr", "Sr", "Sr", "Sr", "Sr", "Sr", "Sr", "O", "O", "O", "O", "O", "O", "O", "O", "Ti", "Ti", "Ti", "Ti", "Ti", "Ti", "Ti", "Ti", "O", "O", "O", "O", "O", "O", "O", "O", "O", "O", "O", "O", "O", "O", "O", "O", "Sr", "Sr", "Sr", "Sr", "Sr", "Sr", "Sr", "Sr", "O", "O", "O", "O", "O", "O", "O", "O"], "positions": [[2.751, 0.002, 2.193], [2.751, 5.505, 2.193], [8.253, 0.002, 2.193], [8.253, 5.505, 2.193], [11.001, 2.754, 2.193], [11.001, 8.256, 2.193], [5.499, 2.754, 2.193], [5.499, 8.256, 2.193], [10.998, 0.001, 2.0], [10.998, 5.503, 2.0], [5.495, 0.001, 2.0], [5.495, 5.503, 2.0], [2.754, 2.752, 2.0], [2.754, 8.255, 2.0], [8.256, 2.752, 2.0], [8.256, 8.255, 2.0], [2.749, 2.753, 3.918], [2.749, 8.256, 3.918], [8.252, 2.753, 3.918], [8.252, 8.256, 3.918], [11.003, 0.002, 3.918], [11.003, 5.505, 3.918], [5.501, 0.002, 3.918], [5.501, 5.505, 3.918], [1.31, 1.441, 3.95], [1.31, 6.943, 3.95], [6.812, 1.441, 3.95], [6.812, 6.943, 3.95], [4.188, 4.064, 3.958], [4.188, 9.567, 3.958], [9.69, 4.064, 3.958], [9.69, 9.567, 3.958], [4.061, 1.313, 3.957], [4.061, 6.816, 3.957], [9.564, 1.313, 3.957], [9.564, 6.816, 3.957], [1.437, 4.192, 3.951], [1.437, 9.694, 3.951], [6.939, 4.192, 3.951], [6.939, 9.694, 3.951], [11.002, 2.754, 5.935], [11.002, 8.256, 5.935], [5.5, 2.754, 5.935], [5.5, 8.256, 5.935], [2.749, 0.002, 5.935], [2.749, 5.504, 5.935], [8.251, 0.002, 5.935], [8.251, 5.505, 5.935], [2.746, 2.752, 5.934], [2.746, 8.254, 5.934], [8.248, 2.752, 5.934], [8.248, 8.254, 5.934], [0.003, 0.001, 5.934], [0.004, 5.504, 5.934], [5.505, 0.001, 5.934], [5.506, 5.504, 5.934], [10.999, 0.009, 7.945], [10.999, 5.511, 7.945], [5.497, 0.009, 7.945], [5.497, 5.511, 7.945], [2.744, 2.759, 7.944], [2.744, 8.262, 7.944], [8.247, 2.759, 7.944], [8.247, 8.262, 7.944], [4.057, 4.196, 7.908], [4.057, 9.698, 7.909], [9.56, 4.196, 7.908], [9.56, 9.698, 7.908], [1.448, 1.303, 7.913], [1.448, 6.805, 7.913], [6.95, 1.303, 7.913], [6.95, 6.805, 7.913], [1.303, 4.056, 7.912], [1.303, 9.558, 7.912], [6.806, 4.056, 7.912], [6.805, 9.558, 7.912], [4.196, 1.446, 7.909], [4.196, 6.948, 7.909], [9.699, 1.446, 7.909], [9.699, 6.949, 7.908], [2.75, 0.002, 9.684], [2.75, 5.505, 9.684], [8.252, 0.002, 9.684], [8.252, 5.505, 9.684], [11.0, 2.755, 9.684], [11.001, 8.257, 9.684], [5.498, 2.754, 9.684], [5.498, 8.257, 9.684], [11.001, 0.0, 9.874], [11.001, 5.503, 9.874], [5.499, 0.001, 9.874], [5.499, 5.503, 9.874], [2.752, 2.752, 9.872], [2.752, 8.254, 9.872], [8.255, 2.752, 9.872], [8.255, 8.254, 9.872]], "held_atoms": [0, 1, 2, 3, 4, 5, 6, 7, 8, 9, 10, 11, 12, 13, 14, 15, 16, 17, 18, 19, 20, 21, 22, 23, 24, 25, 26, 27, 28, 29, 30, 31, 32, 33, 34, 35, 36, 37, 38, 39], "kicked_atoms": [80], "direction_of_the_kick": [0, 0, 1], "moves_of_over_0.2_Å_by_the_end_of_the_trial_at_11.77_eV": {"O 65": [0.19, -0.19, -0.03], "O 66": [0.15, -0.15, 0.09], "O 68": [-0.2, 0.2, -0.03], "O 69": [-0.13, 0.15, -0.06], "O 70": [-0.15, 0.13, -0.06], "O 71": [-0.16, 0.16, 0.1], "O 72": [0.16, 0.15, -0.07], "O 75": [0.15, 0.17, -0.07], "O 77": [-0.17, -0.15, -0.08], "O 78": [-0.15, -0.15, -0.07], "Sr 80": [0.0, 0.01, 4.95], "O 88": [-0.2, 0.04, 0.04], "O 90": [0.21, -0.02, 0.04], "O 92": [-0.03, 0.21, 0.04], "O 93": [0.03, -0.21, 0.04]}}, "run_times": ["r²SCAN relaxation in VASP (96 atoms): 796 s on 16 vCPUs (AMD EPYC).", "single point in VASP (r²SCAN), 8 runs (95 to 96 atoms): 148 to 4,327 s each on 16 vCPUs (AMD EPYC, Intel Xeon).", "single points of a free atom or molecule in VASP, in several spin states (r²SCAN) (1 atoms): 49 s on 16 vCPUs (AMD EPYC).", "a leg of a r²SCAN trajectory in VASP, 23 runs (96 atoms): 2,138 to 6,625 s each on 16 vCPUs (AMD EPYC, Intel Xeon).", "single points in VASP (r²SCAN, r²SCAN+rVV10, PBEsol, RPBE), 2 runs (95 to 96 atoms): 307 to 1,357 s each on 16 vCPUs (AMD EPYC).", "single points of a free atom or molecule in VASP, in several spin states (r²SCAN, r²SCAN+rVV10, PBEsol, RPBE) (1 atoms): 52 s on 16 vCPUs (AMD EPYC).", "r²SCAN single point in VASP, with Bader's charges by critic2 (96 atoms): 266 s on 16 vCPUs (AMD EPYC).", "single points in VASP (r²SCAN, HSE06), 2 runs (95 to 96 atoms): 1,091 to 2,624 s each on 16 vCPUs (AMD EPYC).", "single points of a free atom or molecule in VASP, in several spin states (r²SCAN, HSE06) (1 atoms): 60 s on 16 vCPUs (Intel Xeon)."]}